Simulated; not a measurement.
{"formula": "Sr3MgGe2", "space_group": "Ibam", "property": "band gap", "method": {"name": "HSE06, without phonons or spin–orbit coupling, but for the values that name the coupling", "program": "dft", "known_error": "In our tests on 27 semiconductors to which it gave under 1 eV, HSE06 missed the measured gap by 0.2 eV on average."}, "values": {"band_gap_eV": 0.86, "gap_type": "direct", "valence_top_at": "Γ", "conduction_bottom_at": "Γ", "least_direct_gap_eV": 0.86, "band_gap_with_spin_orbit_eV": 0.86}, "structure": {"cell": {"a": 7.493, "b": 14.792, "c": 6.805}, "sites": [["Sr", "4a", 0, 0, 0.25], ["Sr", "8j", 0.1779, 0.3161, 0], ["Mg", "4b", 0.5, 0, 0.25], ["Ge", "8j", 0.2195, 0.6097, 0]], "relaxed_in": "r²SCAN", "starting_structure": "a calculated one from the Alexandria database"}, "ground_state": {"method": "r²SCAN", "program": "dft", "energy_above_hull_meV_per_atom": 70, "band_gap_eV": 0.71, "magnetic_order": "none"}, "notes_on_the_results": {"notes": ["Spin–orbit coupling doesn't change the gap in r²SCAN on this structure, and so is taken not to change HSE06's."]}, "run_times": {"this_property": ["HSE06 single point with band energies (12 atoms, 48 k-points, bands at 9 k-points): 34 s on 16 vCPUs (AMD EPYC).", "r²SCAN+SOC single point with band energies (12 atoms, 48 k-points, with a search for the band edges over many further k-points): 19 s on 16 vCPUs (AMD EPYC).", "Together these used 14 vCPU-minutes.", "Of these, the runs added for a study of the band edges with spin–orbit coupling (methods run: r²SCAN+SOC) used 5.1 vCPU-minutes.", "A calculation may also rest on runs that weren't added for it."]}}